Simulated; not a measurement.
{"formula": "YPt2B", "space_group": "P6_222", "property": "surface energy and work function", "of": {"face": "(1 0 -1 1)", "terminations": ["Y, with YPt at 0.69 Å beneath it as cut", "YPt, with Pt at 0.52 Å beneath it as cut"]}, "method": {"name": "r²SCAN on a slab", "program": "dft", "known_error": "In our r²SCAN tests, work functions were 0.2 eV too low on average and up to 0.7 (37 faces of 16 crystals), and five elements' mean surface energies within 21% of measurement; compounds' are untested."}, "notes": ["The surface stress is rough: in our test on one face of a metal, it went from 0.8 to 1.9 N/m with the mesh and the thickness.", "The cut breaks 26.6 Y–Pt (3.01 to 3.20 Å), 8.2 Y–B (2.97 Å), 6.1 Pt–Pt (2.81 to 3.00 Å) and 4.1 Pt–B (2.08 Å) bonds per nm², for the two new faces together.", "The slab's two sides differ, so its energy and stress are their means, and any pair of numbers is in the order of the terminations.", "The slab is bare and stoichiometric. A learned potential (PET-OMat) chose its cut and starting positions, from which r²SCAN relaxed it, with its middle held. A reconstruction may have been missed, and no other thickness was tried.", "The values leave out spin–orbit coupling."], "values": {"mean_surface_energy_J_per_m2": 1.85, "work_function_eV": [2.83, 3.5], "mean_tensile_surface_stress_averaged_over_directions_N_per_m": 1.6, "outer_atoms_move_out_from_slab_middle_A": [{"Y": -0.23}, {"Pt": -0.17, "Y": -0.12}]}, "structure": {"cell": {"a": 5.322, "c": 7.963}, "sites": [["Y", "3c", 0.5, 0, 0], ["Pt", "6i", 0.1525, 0.305, 0], ["B", "3d", 0.5, 0, 0.5]], "relaxed_in": "r²SCAN", "starting_structure": "a calculated one from the Materials Project", "slab": {"atoms": 36, "thickness_A": 12.0, "surface_cell": {"a": 5.32, "b": 9.58, "gamma": 73.9}}}, "ground_state": {"method": "r²SCAN", "program": "dft", "energy_above_hull_meV_per_atom": 0, "magnetic_order": "none"}, "notes_on_the_results": {"notes": ["Another cut of this face gives 1.84 J/m²."]}, "run_times": {"this_property": ["The learned potential PET-OMat, first guess at the structure, which DFT may not use (12 atoms): 8 s on 4 vCPUs (AMD EPYC).", "The learned potential PET-OMat, screening and relaxations of candidate slabs, 4 runs (at most 112 atoms): from 44 s (1 face) to 2.4 min (13 faces) on 16 vCPUs, summing to 5.8 min.", "r²SCAN relaxation in a fixed cell, 5 runs (cell with vacuum): from 66 s (36 atoms, 28 k-points, 5 steps) to 2.7 min (72 atoms, 16 k-points, 7 steps) on 16 vCPUs, summing to 9.7 min.", "r²SCAN single point, 7 runs: from 21 s (12 atoms, 1,089 k-points) to 7.9 min (72 atoms, 42 k-points, cell with vacuum) on 16 vCPUs, summing to 20 min.", "r²SCAN single point (12 atoms, 1,122 k-points): 5.2 min on 4 vCPUs (Intel Xeon Platinum 8488C).", "r²SCAN relaxation in a fixed cell, 2 runs (cell with vacuum, 5 steps): 82 s (48 atoms, 28 k-points) and 3.5 min (72 atoms, 14 k-points) on 16 vCPUs (AMD EPYC).", "r²SCAN single point, 2 runs: 7 s (72 atoms, 33 k-points, cell with vacuum) and 8 s (24 atoms, 561 k-points) on one H100 GPU.", "r²SCAN single point, 3 runs: from 3.6 min (48 atoms, 66 k-points, cell with vacuum) to 6.2 min (24 atoms, 594 k-points) on 4 vCPUs, summing to 14 min.", "r²SCAN single point (12 atoms, 1,155 k-points): 71 s on 16 vCPUs (Intel Xeon).", "Together these used 12 vCPU-hours and 15 s of an H100.", "These runs were for 7 cuts of its faces together."]}}